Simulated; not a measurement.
{"formula": "C10H7Cl2NO", "space_group": "P-1", "property": "effective masses", "method": {"name": "r²SCAN+rVV10 without spin–orbit coupling or phonons, as the bare bands' conductivity masses, averaged over each edge's carriers at 300 K", "program": "The DFT code and BoltzTraP2 26.3.1"}, "notes": ["A carrier's mass is the harmonic mean over directions.", "The distance to the next band is the least at one k-point, among the states within 0.1 eV of the edge.", "Values are capped at 50 mₑ. A heavier mass is only rough, and the interpolation's noise can make it far too light.", "Coordinates of k are in the reciprocal axes of the conventional cell.", "The remaining notes are on the crystal's structure and ground state.", "In a crystal of molecules, the gap in r²SCAN+rVV10 was typically 35 to 45% narrower than by G₀W₀ in our tests."], "values": {"electron_mass_mₑ": 10, "electron_masses_by_direction_mₑ": {"at 8° from the normal to the ab plane": 5.5, "at 8° from [110]": 14, "at 10° from [1−10]": 24}, "electron_density_of_states_mass_mₑ": 9.5, "effective_density_of_conduction_states_at_300_K_per_cm3": 7.3e+20, "conduction_bottom_at": "near k = (0.33, 0.13, 0)", "distance_to_the_next_conduction_band_eV": 0.13, "hole_mass_mₑ": 4.6, "hole_masses_by_direction_mₑ": {"at 4° from a": 1.9, "at 23° from [111]": 7.5, "at 2° from [01−1]": "over 50"}, "hole_density_of_states_mass_mₑ": 5.9, "effective_density_of_valence_states_at_300_K_per_cm3": 3.6e+20, "valence_top_at": "zone-boundary point k = (0.5, 0, −0.5)", "distance_to_the_next_valence_band_eV": 0.43}, "structure": {"cell": {"a": 7.173, "b": 8.768, "c": 8.866, "alpha": 115.48, "beta": 102.98, "gamma": 104.95}, "sites": [["C", "2i", 0.2034, 0.4278, 0.2781], ["C", "2i", 0.2116, 0.7872, 0.1729], ["C", "2i", 0.2121, 0.698, 0.2732], ["C", "2i", 0.2306, 0.9657, 0.2506], ["C", "2i", 0.229, 0.7888, 0.4504], ["C", "2i", 0.2497, 0.0642, 0.4318], ["C", "2i", 0.2475, 0.9729, 0.5319], ["C", "2i", 0.2671, 0.0803, 0.7126], ["C", "2i", 0.2895, 0.331, 0.6698], ["C", "2i", 0.2875, 0.2599, 0.7847], ["H", "2i", 0.0744, 0.4153, 0.3244], ["H", "2i", 0.188, 0.2914, 0.182], ["H", "2i", 0.1975, 0.7098, 0.0345], ["H", "2i", 0.2336, 0.037, 0.1767], ["H", "2i", 0.2308, 0.7227, 0.529], ["H", "2i", 0.3002, 0.3429, 0.9218], ["H", "2i", 0.3517, 0.4983, 0.3937], ["O", "2i", 0.1971, 0.5233, 0.1821], ["N", "2i", 0.2716, 0.2424, 0.5031], ["Cl", "2i", 0.2674, 0.9853, 0.8477], ["Cl", "2i", 0.3225, 0.5618, 0.7597]], "relaxed_in": "r²SCAN+rVV10", "starting_structure": "a measured one from the Crystallography Open Database"}, "ground_state": {"method": "r²SCAN+rVV10", "program": "dft", "energy_above_hull_meV_per_atom": 309, "magnetic_order": "none"}, "notes_on_the_results": {"notes": ["Holes, whose edge lies at the zone-boundary point k = (0.5, 0, −0.5): 1.95 mₑ at 4° from a, 7.53 at 23° from [111] and 83 at 2° from [01−1], with a harmonic mean of 4.56. Their density-of-states mass, with all bands and valleys, is 5.93 mₑ. At the edge's own wavevector, the next band lies 0.66 eV lower. Among the states within 0.1 eV of the edge, that vertical distance falls to about 0.43 eV.", "The remaining notes are on the crystal's structure and ground state.", "Its volume ends 7% smaller than in the measured structure from which it began. The calculation leaves out thermal and zero-point expansion."], "on_the_method": {"known_error": "We have no test on crystals of molecules or on bands as narrow as its electrons' and holes', whose masses depend strongly on the functional, and whose real carriers often hop as small polarons."}}, "run_times": {"this_property": ["r²SCAN+rVV10 single point with band energies, 5 runs (42 atoms, 36 k-points): from 7 s (bands at 1 k-point) to 36 s (bands at 296 k-points) on 16 vCPUs (AMD EPYC), summing to 2.0 min.", "BoltzTraP2, band interpolation and Boltzmann transport (42 atoms, 4 bands, 318 irreducible k-points): 3 s on 4 vCPUs (AMD EPYC).", "Together these used 33 vCPU-minutes."]}}